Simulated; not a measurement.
{"material": "Au(111) on MgTiO₃(10−14) (ilmenite structure)", "family": "metal films on oxides and halides", "design": {"metal": "Au(111)", "substrate": "MgTiO3(10-14)"}, "interface": "Au(111) on MgTiO₃(10−14) (ilmenite structure)", "metal_structure": "fcc", "model": "A clean film on a clean face, at 0 K. It is strained to a common cell with at least six of its atoms to a layer, and never to a smaller one or a multiple of that, even where the two lattices match, so it usually meets the face at many different sites. The work of adhesion is the work to part them, or twice the metal's surface energy if that is less. The contact angle follows from it by the Young–Dupré equation.", "method": "r²SCAN+rVV10 with PAW at 450 eV, in the DFT code. The learned potential PET-MAD searched for the face's reconstruction and the film's placing, and DFT relaxed the lowest that it found, with the ceramic's lower half held and the film's outer layers rigid. There is no dipole correction. Each material's crystal and surface energy, and an insulator's band edges, were calculated once beforehand, and aren't among this design's timed runs.", "check_against_measurements": {"summary": "The work of adhesion was compared with published wetting, mostly read at second hand (Harding 1970, Ogino 1973, Li 1992, Gladkikh 2015, and others). Nearly all is of liquid drops, whose works were divided by 0.78, the median ratio of the liquids' measured tensions to the calculated surface energies. On 46 pairs, changes were 0.73 J/m² off, against 0.84 for predicting none, but changes of substrate alone were no better than predicting none, and Fe, Co and Ni on silica came out about 1 J/m² too low. So the least change is supported only for a change of metal. A single contact angle, fitted to all pairs, does better, at 0.60. Pairs that reacted in the laboratory were left out, though some are allowed here, such as Ti on MgO. The angle was not scored, and the height and the barrier are unchecked. Three pairs that were found later, on Y₂O₃ and BaTiO₃, were missed by 0.4 to 0.6 J/m², and leave those figures nearly as they are. Only 16 of the listed crystals were compared, so the rest are unchecked, as are films of Sb, Bi and compounds.", "properties": {"work of adhesion": {"bar": "missed, with an error in a change of 0.73 J/m² where at most 0.45 was allowed, and 73% of signs right where 80% were needed", "least_change_taken_as_resolved": "0.8 J/m²"}}, "failed": {"a work of adhesion's change between two substrates": "an error in a change of 0.68 J/m², against a bar of 0.45 and 0.60 for predicting no change"}}, "warnings": ["There is no Hubbard U, and no spin unless the metal is a magnet, so electrons that pass to the oxide's cations are poorly described."], "work_of_adhesion_J_per_m2": 0.68, "work_to_part_J_per_m2": 0.68, "work_to_part_before_sides_relax_J_per_m2": 0.78, "work_to_part_by_PET_MAD_J_per_m2": 0.22, "given_back_as_sides_relax_J_per_m2": {"film": 0.03, "ceramic": 0.08}, "contact_angle_degrees": 117, "metal_surface_energy_J_per_m2": 1.22, "ceramic_surface_energy_mean_of_both_faces_J_per_m2": 1.35, "first_layer_above_highest_ceramic_atom_angstrom": 2.05, "first_layer_to_nearest_ceramic_atom": {"Au–O": {"least_angstrom": 2.26, "mean_angstrom": 2.92, "film_atoms": 10, "film_atoms_near_the_least": 2, "near_means_within_angstrom": 0.35}, "Au–Mg": {"least_angstrom": 3.18, "mean_angstrom": 3.75, "film_atoms": 10, "film_atoms_near_the_least": 4, "near_means_within_angstrom": 0.35}, "Au–Ti": {"least_angstrom": 3.27, "mean_angstrom": 3.76, "film_atoms": 10, "film_atoms_near_the_least": 4, "near_means_within_angstrom": 0.35}}, "in_the_top_angstrom_of_a_cell_of_the_bare_face": "3 O and 1 Ti", "area_angstrom2": 74.9, "film_principal_strains": [0.0248, 0.0043], "angle_as_laid_between_film_shortest_in_plane_bond_and_face_shortest_repeat_degrees": 30.5, "k_mesh": [5, 2, 1], "electron_barrier_with_HSE06_edges_eV": 1.81, "ceramic_HSE06_gap_on_its_mesh_eV": 5.34, "barrier_range_over_the_middle_atoms_eV": 0.19, "barrier_definition": "The bulk's HSE06 conduction edge, lined up on the electrostatic potential at the slab's middle atoms, less the slab's r²SCAN+rVV10 Fermi level. The range is the span of those atoms' line-ups. That span is between single sites of a thin, relaxed slab, and isn't the mean's error. In 173 test designs the innermost atoms alone moved the mean by at most about 0.25 eV.", "bulk_HSE06_and_r2SCAN_edges_seconds_on_16_CPUs": 20, "crystals": ["MgTiO₃ is indexed in R-3, with a = 5.043 Å, c = 13.833 Å, as DFT relaxed it. It started from the Crystallography Open Database's entry 9003758, which PET-MAD relaxed first."], "structure_relaxed_by_PET_MAD": {"cell_angstrom": [[2.833, 4.172, 0.0], [-12.291, 8.345, 0.0], [0.0, 0.0, 30.781]], "elements": ["O", "O", "O", "O", "O", "O", "Mg", "Mg", "Ti", "Ti", "Ti", "Ti", "Mg", "Mg", "O", "O", "O", "O", "O", "O", "O", "O", "O", "O", "O", "O", "Mg", "Mg", "Ti", "Ti", "Ti", "Ti", "Mg", "Mg", "O", "O", "O", "O", "O", "O", "O", "O", "O", "O", "O", "O", "Mg", "Mg", "Ti", "Ti", "Ti", "Ti", "Mg", "Mg", "O", "O", "O", "O", "O", "O", "O", "O", "O", "O", "O", "O", "Mg", "Mg", "Ti", "Ti", "Ti", "Ti", "Mg", "Mg", "O", "O", "O", "O", "O", "O", "Au", "Au", "Au", "Au", "Au", "Au", "Au", "Au", "Au", "Au", "Au", "Au", "Au", "Au", "Au", "Au", "Au", "Au", "Au", "Au", "Au", "Au", "Au", "Au", "Au", "Au", "Au", "Au", "Au", "Au", "Au", "Au", "Au", "Au", "Au", "Au", "Au", "Au", "Au", "Au"], "positions_angstrom": [[-0.934, 2.451, 5.5], [-7.08, 6.624, 5.5], [-3.63, 3.218, 6.184], [-9.776, 7.39, 6.184], [1.459, 4.124, 6.15], [-4.686, 8.296, 6.15], [-5.586, 3.898, 6.618], [-11.731, 8.07, 6.618], [-2.428, 1.843, 6.478], [-8.574, 6.015, 6.478], [0.164, 3.041, 6.797], [-5.982, 7.214, 6.797], [-2.908, 4.89, 7.056], [-9.054, 9.063, 7.056], [-0.916, 4.713, 7.119], [-7.061, 8.885, 7.119], [-4.874, 5.633, 7.176], [-11.02, 9.806, 7.176], [-1.518, 2.239, 8.0], [-7.664, 6.412, 8.0], [-2.752, 6.767, 8.139], [-8.897, 10.94, 8.139], [0.715, 3.43, 8.873], [-5.43, 7.602, 8.873], [-3.309, 4.28, 8.94], [-9.455, 8.452, 8.94], [-1.298, 3.95, 9.203], [-7.443, 8.123, 9.203], [-4.438, 6.082, 9.178], [-10.583, 10.254, 9.178], [-1.737, 7.272, 9.631], [-7.882, 11.445, 9.631], [-1.51, 1.04, 9.638], [-7.656, 5.212, 9.638], [-5.668, 4.873, 9.895], [-11.813, 9.045, 9.895], [-0.72, 5.748, 9.95], [-6.866, 9.921, 9.95], [-3.394, 6.539, 10.678], [-9.54, 10.712, 10.678], [-1.357, 2.782, 10.856], [-7.502, 6.955, 10.856], [-4.027, 3.564, 11.601], [-10.175, 7.74, 11.597], [0.911, 4.452, 11.641], [-5.23, 8.627, 11.637], [-3.241, 8.289, 11.884], [-9.388, 12.465, 11.883], [-3.012, 2.042, 11.93], [-9.157, 6.219, 11.921], [-0.333, 3.257, 12.349], [-6.473, 7.43, 12.342], [-3.44, 5.37, 12.328], [-9.587, 9.546, 12.326], [-1.438, 5.023, 12.618], [-7.584, 9.201, 12.604], [0.678, 1.737, 12.675], [-5.465, 5.908, 12.659], [-1.998, 2.528, 13.436], [-8.143, 6.706, 13.424], [-3.24, 7.09, 13.531], [-9.383, 11.268, 13.527], [0.135, 3.704, 14.388], [-6.02, 7.876, 14.365], [-3.842, 4.606, 14.408], [-9.974, 8.781, 14.396], [-1.856, 4.377, 14.526], [-7.992, 8.556, 14.503], [1.206, 2.137, 14.687], [-4.948, 6.306, 14.674], [-2.31, 7.508, 15.037], [-8.429, 11.673, 15.021], [0.806, 5.443, 15.084], [-5.336, 9.609, 15.044], [-0.031, 1.015, 15.386], [-6.196, 5.194, 15.359], [-1.181, 6.093, 15.332], [-7.298, 10.264, 15.32], [-3.868, 6.897, 16.026], [-9.958, 11.028, 16.023], [3.11, 8.198, 18.156], [2.901, 5.246, 18.218], [0.73, 9.782, 18.188], [0.537, 6.909, 18.026], [-1.81, 11.493, 18.212], [-1.9, 8.528, 18.251], [-4.24, 13.134, 18.121], [-4.49, 10.256, 18.119], [-6.706, 14.776, 18.248], [-6.881, 11.886, 18.172], [1.245, 5.394, 20.553], [3.891, 6.649, 20.559], [-1.179, 7.041, 20.559], [1.436, 8.293, 20.563], [-3.656, 8.744, 20.532], [-0.995, 9.99, 20.562], [-6.11, 10.392, 20.562], [-3.457, 11.645, 20.523], [-8.571, 12.068, 20.537], [-5.921, 13.324, 20.546], [2.214, 6.8, 22.914], [2.027, 3.88, 22.914], [-0.244, 8.469, 22.914], [-0.431, 5.549, 22.914], [-2.702, 10.138, 22.914], [-2.889, 7.218, 22.914], [-5.16, 11.807, 22.914], [-5.348, 8.886, 22.914], [-7.618, 13.476, 22.914], [-7.806, 10.556, 22.914], [3.159, 8.191, 25.281], [2.971, 5.27, 25.281], [0.7, 9.86, 25.281], [0.513, 6.939, 25.281], [-1.758, 11.529, 25.281], [-1.945, 8.608, 25.281], [-4.216, 13.198, 25.281], [-4.403, 10.277, 25.281], [-6.674, 14.867, 25.281], [-6.861, 11.946, 25.281]]}, "structure_relaxed_by_DFT": {"cell_angstrom": [[2.833, 4.172, 0.0], [-12.291, 8.345, 0.0], [0.0, 0.0, 30.781]], "elements": ["O", "O", "O", "O", "O", "O", "Mg", "Mg", "Ti", "Ti", "Ti", "Ti", "Mg", "Mg", "O", "O", "O", "O", "O", "O", "O", "O", "O", "O", "O", "O", "Mg", "Mg", "Ti", "Ti", "Ti", "Ti", "Mg", "Mg", "O", "O", "O", "O", "O", "O", "O", "O", "O", "O", "O", "O", "Mg", "Mg", "Ti", "Ti", "Ti", "Ti", "Mg", "Mg", "O", "O", "O", "O", "O", "O", "O", "O", "O", "O", "O", "O", "Mg", "Mg", "Ti", "Ti", "Ti", "Ti", "Mg", "Mg", "O", "O", "O", "O", "O", "O", "Au", "Au", "Au", "Au", "Au", "Au", "Au", "Au", "Au", "Au", "Au", "Au", "Au", "Au", "Au", "Au", "Au", "Au", "Au", "Au", "Au", "Au", "Au", "Au", "Au", "Au", "Au", "Au", "Au", "Au", "Au", "Au", "Au", "Au", "Au", "Au", "Au", "Au", "Au", "Au"], "positions_angstrom": [[-0.934, 2.451, 5.5], [-7.08, 6.624, 5.5], [-3.63, 3.218, 6.184], [-9.776, 7.39, 6.184], [1.459, 4.124, 6.15], [-4.686, 8.296, 6.15], [-5.586, 3.898, 6.618], [-11.731, 8.07, 6.618], [-2.428, 1.843, 6.478], [-8.574, 6.015, 6.478], [0.164, 3.041, 6.797], [-5.982, 7.214, 6.797], [-2.908, 4.89, 7.056], [-9.054, 9.063, 7.056], [-0.916, 4.713, 7.119], [-7.061, 8.885, 7.119], [-4.874, 5.633, 7.176], [-11.02, 9.806, 7.176], [-1.518, 2.239, 8.0], [-7.664, 6.412, 8.0], [-2.752, 6.767, 8.139], [-8.897, 10.94, 8.139], [0.715, 3.43, 8.873], [-5.43, 7.602, 8.873], [-3.309, 4.28, 8.94], [-9.455, 8.452, 8.94], [-1.298, 3.95, 9.203], [-7.443, 8.123, 9.203], [-4.438, 6.082, 9.178], [-10.583, 10.254, 9.178], [-1.737, 7.272, 9.631], [-7.882, 11.445, 9.631], [-1.51, 1.04, 9.638], [-7.656, 5.212, 9.638], [-5.668, 4.873, 9.895], [-11.813, 9.045, 9.895], [-0.72, 5.748, 9.95], [-6.866, 9.921, 9.95], [-3.394, 6.539, 10.678], [-9.54, 10.712, 10.678], [-1.357, 2.782, 10.856], [-7.502, 6.955, 10.856], [-4.026, 3.564, 11.591], [-10.173, 7.74, 11.585], [0.91, 4.449, 11.63], [-5.232, 8.623, 11.626], [-3.243, 8.286, 11.891], [-9.389, 12.464, 11.885], [-3.012, 2.041, 11.929], [-9.156, 6.217, 11.917], [-0.331, 3.26, 12.351], [-6.47, 7.432, 12.344], [-3.437, 5.364, 12.326], [-9.582, 9.538, 12.32], [-1.44, 5.02, 12.611], [-7.585, 9.199, 12.597], [0.678, 1.732, 12.659], [-5.465, 5.902, 12.647], [-1.998, 2.521, 13.429], [-8.143, 6.701, 13.413], [-3.244, 7.092, 13.523], [-9.382, 11.271, 13.512], [0.144, 3.7, 14.362], [-6.015, 7.869, 14.343], [-3.849, 4.597, 14.372], [-9.978, 8.778, 14.355], [-1.862, 4.366, 14.531], [-7.997, 8.551, 14.506], [1.213, 2.12, 14.661], [-4.951, 6.283, 14.657], [-2.316, 7.5, 15.037], [-8.434, 11.671, 15.012], [0.801, 5.438, 15.081], [-5.344, 9.604, 15.029], [-0.028, 1.009, 15.376], [-6.205, 5.185, 15.346], [-1.195, 6.084, 15.311], [-7.302, 10.265, 15.29], [-3.873, 6.869, 16.006], [-9.962, 11.017, 15.993], [3.118, 8.223, 18.047], [2.912, 5.25, 18.095], [0.754, 9.804, 18.077], [0.568, 6.934, 17.884], [-1.794, 11.53, 18.127], [-1.862, 8.52, 18.111], [-4.212, 13.146, 17.996], [-4.473, 10.285, 18.008], [-6.656, 14.778, 18.168], [-6.854, 11.901, 18.031], [1.248, 5.399, 20.4], [3.895, 6.664, 20.403], [-1.166, 7.037, 20.414], [1.44, 8.288, 20.416], [-3.631, 8.768, 20.38], [-0.974, 10.001, 20.402], [-6.103, 10.392, 20.41], [-3.448, 11.656, 20.391], [-8.544, 12.081, 20.391], [-5.898, 13.318, 20.412], [2.222, 6.8, 22.718], [2.034, 3.879, 22.718], [-0.236, 8.469, 22.718], [-0.424, 5.548, 22.718], [-2.695, 10.138, 22.718], [-2.882, 7.217, 22.718], [-5.153, 11.807, 22.718], [-5.34, 8.886, 22.718], [-7.611, 13.476, 22.718], [-7.798, 10.555, 22.718], [3.166, 8.19, 25.085], [2.978, 5.27, 25.085], [0.708, 9.86, 25.085], [0.52, 6.939, 25.085], [-1.75, 11.528, 25.085], [-1.938, 8.608, 25.085], [-4.208, 13.197, 25.085], [-4.396, 10.277, 25.085], [-6.667, 14.866, 25.085], [-6.854, 11.946, 25.085]]}, "run_times": ["search of a film's placings with PET-MAD (120 atoms): 72 s on 16 vCPUs (AMD EPYC).", "r²SCAN+rVV10 relaxation of a slab, 5 runs (40 to 120 atoms): 43 to 452 s each on 16 vCPUs (AMD EPYC, Intel Xeon).", "r²SCAN+rVV10 levels of a slab (120 atoms): 85 s on 16 vCPUs (AMD EPYC)."]}